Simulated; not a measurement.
{"formula": "HfZrO4", "space_group": "P-4m2", "property": "quasiparticle band gap", "method": {"name": "G₀W₀ from r²SCAN, without phonons or spin–orbit coupling, but for the values that name the coupling", "program": "dft", "known_error": "In our tests on 47 oxides of early transition metals, G₀W₀ from r²SCAN was nearly always too wide: by 0.3 eV on average against ten band gaps, and by 1.2 against 37 edges of absorption. With Ti, V or Cr that is probably partly because our basis is incomplete."}, "notes": ["For the gap with spin–orbit coupling, each band edge is moved as the coupling moves it in r²SCAN.", "Excitons absorb light below this gap: by some tens of meV in a covalent semiconductor, by up to several tenths of an eV in an oxide, and by 1 to 4 eV where molecular ions or separate groups, such as NO₂⁻ or VO₄³⁻, hold them.", "The DFT code gives the quasiparticle levels, and our own scripts extrapolate them in plane waves and k-points and interpolate them onto a denser mesh of k-points."], "structure": {"cell": {"a": 3.589, "c": 5.215}, "sites": [["Hf", "1a", 0, 0, 0], ["Zr", "1c", 0.5, 0.5, 0.5], ["O", "2g", 0, 0.5, 0.1951], ["O", "2g", 0, 0.5, 0.6979]], "relaxed_in": "r²SCAN", "starting_structure": "an ordered model of a disordered alloy, made by putting other elements into a structure from the Materials Project or the Crystallography Open Database and relaxing it with the learned potential PET-OMat"}, "values": {"band_gap_eV": 6.38, "gap_type": "indirect", "valence_top_at": "Z", "conduction_bottom_at": "Γ", "least_direct_gap_eV": 6.46, "least_direct_gap_at": "Γ", "numerical_error_eV": 0.07, "quasiparticle_weight_at_valence_top": 0.78, "quasiparticle_weight_at_conduction_bottom": 0.82, "gap_between_the_same_states_in_r²SCAN_eV": 4.85, "gap_between_the_same_states_with_bare_exchange_eV": 15.6, "band_gap_with_spin_orbit_eV": 6.38, "least_direct_gap_with_spin_orbit_eV": 6.46}, "ground_state": {"method": "r²SCAN", "program": "dft", "energy_above_hull_meV_per_atom": 38, "band_gap_eV": 4.85, "band_gap_with_spin_orbit_eV": 4.84, "magnetic_order": "none"}, "notes_on_the_results": {"notes": ["On 64 k-points, with the screening and the empty bands cut off at 100 eV, G₀W₀'s gap is an unconverged 6.01 eV. Extrapolating the mesh, from 32 and 64 points, changes that by −0.01 eV. Extrapolating the basis, by runs with harder PAW files and cutoffs of up to 400 eV on a coarser mesh, and by a remainder that is fitted to higher cutoffs in small cells, changes it by +0.38 eV. The numerical error is about ±0.07 eV, mostly from the basis.", "Spin–orbit coupling changes r²SCAN's gap by under 0.02 eV."]}, "run_times": {"this_property": ["G₀W₀@r²SCAN quasiparticle energies with their ground state, 6 runs (6 atoms): from 5 s (8 k-points, 184 bands, 100 eV screening cutoff) to 77 s (8 k-points, 1,251 bands, 400 eV screening cutoff) on 4 vCPUs, summing to 2.4 min.", "r²SCAN single point with band energies, 2 runs (6 atoms, 150 k-points): 5 s (bands at 1 k-point) and 6 s (bands at 8 k-points) on 4 vCPUs (AMD EPYC).", "r²SCAN+SOC single point with band energies (6 atoms, 150 k-points, with a search for the band edges over many further k-points): 16 s on 16 vCPUs (Intel Xeon).", "Together these used 14 vCPU-minutes."]}}